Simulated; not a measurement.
{"formula": "Li3SmBi2", "space_group": "P-3m1", "property": "Seebeck coefficient against doping and temperature", "of": {"carriers": "electrons"}, "method": {"name": "Boltzmann equation at a constant relaxation time, on HSE06's bands without spin–orbit coupling, as our own script fitted them to its levels and r²SCAN's", "program": "Our DFT code and BoltzTraP2 26.3.1", "known_error": "In our tests on five undoped semimetals at 300 K, it had the wrong sign in two, and missed the measured coefficients by 8 to 79 μV/K, while it gave another, Fe₂VAl, a false gap of about 1 eV. In later tests with our DFT code on ScAs and WSi₂, whose bands overlap by over 1 eV, it had the right signs, and missed their small coefficients by up to 7 μV/K. Our only test on a doped crystal whose bands overlap by over 0.1 eV in r²SCAN was Cu₃SbSe₄, which is really a semiconductor, and there it missed measured coefficients by up to 370 μV/K. Those tests were with spin–orbit coupling."}, "notes": ["BoltzTraP2 interpolated the bands from 368 k-points that symmetry leaves distinct, and misses further points near the edges by about 3 meV.", "Each mass is that of one parabolic band with as many electrons and the same conductivity or Seebeck coefficient. Those are of the electrons alone, and count the undoped crystal's own among them.", "The values without an axis are for grains of all orientations side by side.", "While one sign of carrier conducts, the coefficient depends on how the relaxation time changes with energy, and not on its length. The second set of values has scattering in proportion to the density of states, which in doped crystals missed measurements by more, nearly always falling short, and sometimes had the wrong sign. Among undoped semimetals it had the measured sign in CoSi, NbP, NbAs, TaAs and ScAs, but on r²SCAN's bands not in Fe₂VAl.", "Doping only moves the Fermi level in the static crystal's bands, which is crude at 10²¹ per cm³. Phonon drag and polarons are left out, and whether the crystal can be so doped or so heated isn't calculated.", "The remaining notes are on the crystal's structure and ground state.", "Sm is calculated as trivalent, with its 4f electrons held in the core, so their moment and levels are left out. Its PAW file is pslibrary's, regenerated with an added f projector that was set by agreement with VASP.", "The ground state's values with spin–orbit coupling are our DFT code's without it, plus the changes that VASP finds in r²SCAN, since our DFT code can't add it with our PAW files that hold 4f electrons in the core."], "caution": "Some of these results are doubtful; see the notes after them.", "values": {"net_doping_per_cm3": [1e+18, 1e+19, 1e+20, 1e+21], "seebeck_coefficient_microvolt_per_K": {"300 K": [-8, -58, -105, -45], "600 K": [-5, -28, -138, -83], "900 K": [-6, -19, -119, -113]}, "seebeck_coefficient_with_scattering_by_density_of_states_microvolt_per_K": {"300 K": [78, 65, -43, -5], "600 K": [81, 79, 18, -27], "900 K": [74, 74, 57, -41]}, "seebeck_coefficient_by_axis_microvolt_per_K": {"a": {"300 K": [-151, -173, -113, -49], "600 K": [-139, -159, -180, -90], "900 K": [-119, -134, -197, -121]}, "c": {"300 K": [93, 67, -80, -10], "600 K": [100, 93, -19, -28], "900 K": [100, 98, 53, -43]}}, "conductivity_over_relaxation_time_1e18_per_ohm_m_s": {"300 K": [2.6, 2.7, 8.6, 61], "600 K": [5.8, 5.8, 9.3, 61], "900 K": [9.8, 9.8, 12, 59]}, "conductivity_over_relaxation_time_by_axis_1e18_per_ohm_m_s": {"a": {"300 K": [1.6, 2.1, 10, 81], "600 K": [3.8, 4.2, 10, 81], "900 K": [7.2, 7.5, 12, 80]}, "c": {"300 K": [4.5, 3.8, 5.8, 21], "600 K": [9.7, 9.0, 7.2, 20], "900 K": [15, 14, 11, 18]}}, "undoped_seebeck_coefficient_microvolt_per_K": {"300 K": -2, "600 K": -3, "900 K": -5}, "undoped_seebeck_coefficient_with_scattering_by_density_of_states_microvolt_per_K": {"300 K": 79, "600 K": 81, "900 K": 74}, "undoped_seebeck_coefficient_by_axis_microvolt_per_K": {"a": {"300 K": -146, "600 K": -136, "900 K": -117}, "c": {"300 K": 94, "600 K": 100, "900 K": 101}}, "undoped_conductivity_over_relaxation_time_1e18_per_ohm_m_s": {"300 K": 2.6, "600 K": 5.8, "900 K": 9.8}, "undoped_conductivity_over_relaxation_time_by_axis_1e18_per_ohm_m_s": {"a": {"300 K": 1.5, "600 K": 3.8, "900 K": 7.2}, "c": {"300 K": 4.6, "600 K": 9.8, "900 K": 15}}, "undoped_carriers_of_each_sign_per_cm3": {"300 K": 1e+19, "600 K": 2.6e+19, "900 K": 5e+19}, "fermi_level_above_the_conduction_band_bottom_eV": {"300 K": [-0.01, 0.0, 0.08, 0.31], "600 K": [-0.04, -0.03, 0.05, 0.3], "900 K": [-0.07, -0.06, 0.02, 0.28]}, "conductivity_mass_in_electron_masses": {"300 K": [0.31, 0.31, 0.33, 0.46], "600 K": [0.35, 0.35, 0.37, 0.47], "900 K": [0.39, 0.39, 0.4, 0.48]}, "seebeck_mass_in_electron_masses": {"300 K": [0.84, 0.85, 0.88, 1.5], "600 K": [0.94, 0.94, 0.98, 1.5], "900 K": [1.1, 1.1, 1.1, 1.4]}, "highest_power_factor_over_relaxation_time_1e10_W_per_m_K2_s": {"300 K": 12, "600 K": 42, "900 K": 76}, "doping_at_that_power_factor_per_cm3": {"300 K": 1e+21, "600 K": 1e+21, "900 K": 1e+21}, "seebeck_coefficient_at_that_power_factor_microvolt_per_K": {"300 K": -45, "600 K": -83, "900 K": -113}, "with_a_coefficient_of_at_least_100_microvolt_per_K": {"highest_power_factor_over_relaxation_time_1e10_W_per_m_K2_s": {"300 K": 9.7, "600 K": 37}, "doping_at_that_power_factor_per_cm3": {"300 K": 1e+20, "600 K": 6e+20}, "seebeck_coefficient_at_that_power_factor_microvolt_per_K": {"300 K": -101, "600 K": -101}}, "overlap_of_these_bands_eV": 0.03}, "structure": {"cell": {"a": 4.663, "c": 7.409}, "sites": [["Li", "1a", 0, 0, 0], ["Li", "2d", "1/3", "2/3", 0.1469], ["Sm", "1b", 0, 0, 0.5], ["Bi", "2d", "1/3", "2/3", 0.7508]], "relaxed_in": "r²SCAN", "starting_structure": "a measured one from the Crystallography Open Database"}, "ground_state": {"method": "r²SCAN", "program": "our DFT code", "energy_above_hull_meV_per_atom": 0, "magnetic_order_without_4f_moments": "none"}, "notes_on_the_results": {"notes": ["The bands are r²SCAN's, corrected by a fit to HSE06's own levels at 60 k-points. Near the edges the fit misses a point that is left out of it by about 2 meV, on average.", "The bands have an overlap of 0.03 eV, against an overlap of 0.09 eV in r²SCAN. A narrow gap or an overlap can change much with the method, and these results with it. The 4f electrons of Sm are held in the core. That leaves out their moments, which would scatter the carriers, and their levels, which may lie in the gap and trap them.", "Within 0.3 eV of their bottom, the conduction bands have minima at L (3 valleys). Valleys with a barrier of under 15 meV between them count as one.", "These bands leave out spin–orbit coupling, which our DFT code can't give with the PAW files that we made to hold 4f in the core. It would change the coefficient wherever it splits or moves a band's edge. In VASP's r²SCAN, the bands have an overlap of 0.58 eV with it, and an overlap of 0.08 eV without.", "If the real crystal has a gap, even HSE06 may leave it too narrow or closed, since the structure was relaxed without one, which can move the bonds that set it.", "The undoped crystal's own electrons and holes change the coefficient by 10 μV/K or more up to 10¹⁹ per cm³ at 300 K, up to 10²⁰ at 600 K and up to 10²⁰ at 900 K, and the second set's often at heavier doping and lower temperature too. Those values hang on the overlap, and on giving electrons and holes the same relaxation time.", "The undoped values hang on the overlap, and the coefficient above all on the assumption that electrons and holes have the same relaxation time. At 300, 600 and 900 K the two sets disagree even in its sign, so the bands alone don't settle it.", "The highest power factor is sought among the dopings of 10¹⁷ to 10²¹ per cm³ that give the coefficient the carriers' own sign, and leave the Fermi level within 0.5 eV of the overlap. At 300, 600 and 900 K it is still rising at one of those limits. At 300 and 600 K its coefficient is under 100 μV/K in size, so the carriers' own conduction of heat would leave a poor thermoelectric.", "The remaining notes are on the crystal's structure and ground state.", "The ground state's bands, in r²SCAN, touch or overlap only slightly, and that functional can close a real gap."]}, "run_times": {"this_property": ["Our DFT code, r²SCAN single point with band energies, 4 runs (6 atoms, 450 k-points): from 6 s (bands at 12 k-points) to 12 s (bands at 171 k-points) on 4 vCPUs (AMD EPYC), summing to 32 s.", "Our DFT code, r²SCAN single point with band energies (6 atoms, 450 k-points, bands at 254 k-points): 17 s on 16 vCPUs (Intel Xeon).", "Gaussian-process model of a hybrid's correction to the bands, 3 runs: 1 s each on 4 vCPUs (AMD EPYC), summing to 3 s.", "Our DFT code, HSE06 single point with band energies, 2 runs (6 atoms, 75 k-points, light settings): 1.9 min (bands at 20 k-points) and 3.1 min (bands at 28 k-points) on 16 vCPUs (Intel Xeon).", "BoltzTraP2, band interpolation and Boltzmann transport (6 atoms, 6 bands, 368 irreducible k-points): 17 s on 4 vCPUs (AMD EPYC).", "BoltzTraP2, band interpolation and search for valleys (6 atoms, 6 bands, 368 irreducible k-points): 15 s on 4 vCPUs (AMD EPYC).", "Together these used 89 vCPU-minutes."]}}